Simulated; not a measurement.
{"formula": "C14H12CoN4", "space_group": "C2/c", "property": "band gap and magnetic moments under pressure", "method": {"name": "r²SCAN+rVV10, from cells of slightly less and more volume with the shape and atoms relaxed, at 0 K", "program": "dft", "known_error": "In our tests of r²SCAN on nine mostly stiff crystals without moments, the gap's dE/d ln V was on average 1.0 eV from the measured one and its dE/dP 7 meV per GPa, though a soft crystal's error per GPa can be many times that, and those tests say nothing of a magnet's slopes."}, "notes": ["The remaining notes are on the crystal's structure and ground state.", "Without a U, the gap in r²SCAN+rVV10 of a compound with moments on an open d shell can be several times too narrow.", "r²SCAN+rVV10 can choose the wrong magnetic order, or give one to a crystal that really has none."], "caution": "Some of these results are doubtful; see the notes after them.", "structure": {"cell": {"a": 24.757, "b": 7.511, "c": 7.214, "beta": 89.92}, "sites": [["Co", "4e", 0, 0.0314, 0.25], ["C", "8f", 0.0979, 0.2229, 0.1268], ["C", "8f", 0.1037, 0.1341, 0.8384], ["C", "8f", 0.1348, 0.2083, 0.9803], ["C", "8f", 0.1981, 0.3306, 0.647], ["C", "8f", 0.1933, 0.2338, 0.9851], ["C", "8f", 0.2237, 0.2877, 0.8298], ["C", "8f", 0.2207, 0.1968, 0.1505], ["N", "8f", 0.0495, 0.1566, 0.0779], ["N", "8f", 0.0535, 0.1002, 0.8982], ["H", "8f", 0.1042, 0.2727, 0.2657], ["H", "8f", 0.1154, 0.0988, 0.6993], ["H", "8f", 0.1604, 0.4048, 0.664], ["H", "8f", 0.1884, 0.2086, 0.5708], ["H", "8f", 0.1974, 0.1493, 0.2683], ["H", "8f", 0.2253, 0.4089, 0.5606]], "relaxed_in": "r²SCAN+rVV10", "starting_structure": "a measured one from the Crystallography Open Database"}, "values": {"gap_slope_with_pressure_meV_per_GPa": 1.3, "gap_slope_with_log_volume_eV": -0.01, "least_direct_gap_slope_with_log_volume_eV": -0.04, "log_moment_slope_with_log_volume": -0.03, "hydrostatic_bulk_modulus_GPa": 5.0}, "ground_state": {"method": "r²SCAN+rVV10", "program": "dft", "energy_above_hull_meV_per_atom": 210, "band_gap_eV": 2.01, "magnetic_order": "antiferromagnetic"}, "notes_on_the_results": {"notes": ["With 2% less and more volume (steps of 0.02 in ln V), and the shape and atoms relaxed, in the same magnetic order, the pressure changes by +0.11 and −0.09 GPa, which is a bulk modulus of 5.0 GPa. Each 1% of volume changes a by −0.04%, b by 1.01% and c by 0.03%, and the angles too.", "The r²SCAN+rVV10 gap changes by 0 meV when squeezed and by 0 meV when stretched, so dE/d ln V is −0.01 eV and dE/dP is 1.3 meV per GPa.", "The least direct gap changes by 0 meV when squeezed and by −1 meV when stretched, so its dE/d ln V is −0.04 eV and its dE/dP is 7.8 meV per GPa.", "The integral of the spin density's size, which is 0.09 μB per atom, changes by +0.06% when squeezed and by −0.05% when stretched, so d ln m/d ln V is −0.03.", "A slope of under 1 eV in the volume is within the method's error, so even its sign is unsure.", "The remaining notes are on the crystal's structure and ground state.", "The crystal's relaxation moved far from the starting structure.", "Its volume ends 12% smaller and its cell's b ends 14% shorter than in the measured structure from which it began, which is beyond the usual error."]}, "run_times": {"this_property": ["r²SCAN+rVV10 relaxation in a fixed cell, 7 runs (62 atoms, 60 k-points, spin-polarised): from 1.9 min (4 steps) to 3.8 min (9 steps) on 16 vCPUs (AMD EPYC), summing to 21 min.", "r²SCAN+rVV10 single point with band energies, 3 runs (62 atoms, 60 k-points, bands at 26 k-points, spin-polarised): 70 to 86 s each on 16 vCPUs (AMD EPYC), summing to 3.8 min.", "Together these used 6.5 vCPU-hours."]}}